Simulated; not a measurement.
{"formula": "ScHf2Co3", "space_group": "P4/mmm", "property": "magnetic ground state among collinear orders", "method": {"name": "r²SCAN", "program": "dft", "known_error": "On metals of V to Ni other than oxides and halides in our tests, it told rightly whether a magnet has a net moment or is an antiferromagnet in 82 of 96, made strong magnets' net moments 14% too large on average, and gave moments to 13 of 22 that have no magnetic order. Its competing phases and elements may have used any of our builds. Put on one zero, their energies agreed within 0.13 meV per atom in nine of ten, but about one magnetic run in fifty ended in another state."}, "notes": ["The moments are spins alone, and a site's is that within a sphere whose radius is about 0.4 of its atom's shortest bond.", "A label such as Co1 counts that element's sites, in the structure's order.", "The values with spin–orbit coupling rest on a further run, with no atom moved and the spins started along c. All the others leave it out.", "The polarisation is averaged over about 0.1 eV.", "Moments that are too large can reverse the polarisation's sign, as they do in iron.", "In our tests r²SCAN made most magnetic metals' net moments too large, a few by over half. A weak moment can be several times too large, and even a large one may not be real."], "caution": "Some of these results are doubtful; see the notes after them.", "structure": {"cell": {"a": 3.16, "c": 9.502}, "sites": [["Sc", "1a", 0, 0, 0], ["Hf", "2g", 0, 0, 0.3317], ["Co", "1d", 0.5, 0.5, 0.5], ["Co", "2h", 0.5, 0.5, 0.1752]], "relaxed_in": "r²SCAN", "starting_structure": "a calculated one from the Alexandria database"}, "values": {"magnetic_order": "ferromagnetic", "kind_of_order_is_decided_in_this_method": true, "net_moment_μB_per_formula_unit": 2.14, "magnetisation_T": 0.26, "site_moments_μB": {"Sc": -0.27, "Hf": -0.22, "Co1": 1.32, "Co2": 1.3}, "spin_polarisation_at_fermi_level_percent": 67, "with_spin_orbit": {"sizes_of_spin_moments_μB": {"Sc": 0.27, "Hf": 0.22, "Co": 1.3}, "net_spin_moment_μB_per_formula_unit": 2.12}, "without_it_on_the_same_k_points": {"sizes_of_spin_moments_μB": {"Sc": 0.27, "Hf": 0.22, "Co": 1.3}, "net_spin_moment_μB_per_formula_unit": 2.12}, "list_of_orders": [{"order": "parallel spins", "energy_meV_per_magnetic_atom": 0}, {"order": "spins opposed in none of the Co1–Co2 pairs at 3.08 Å, none of the Co1–Co1 pairs at 3.16 Å and all of the Co2–Co2 pairs at 3.32 Å", "energy_meV_per_magnetic_atom": 48}, {"order": "spins opposed in none of the Co1–Co2 pairs at 3.08 Å, 1/4 of the Co1–Co1 pairs at 3.16 Å and none of the Co2–Co2 pairs at 3.32 Å", "energy_meV_per_magnetic_atom": 60}, {"order": "spins opposed in all of the Co1–Co2 pairs at 3.08 Å, none of the Co1–Co1 pairs at 3.16 Å and none of the Co2–Co2 pairs at 3.32 Å", "energy_meV_per_magnetic_atom": 67}]}, "ground_state": {"method": "r²SCAN", "program": "dft", "energy_above_hull_meV_per_atom": 0}, "notes_on_the_results": {"notes": ["By their coarse meshes of k-points, the list's energies can be several meV off.", "The opposed moments on Sc are too small to count in the order's name, and over 0.5 μB they would make it ferrimagnetic.", "This is the lowest state found from 14 collinear starts. The list's distances and energies, per Co, are from rougher runs with fewer k-points, on the structure relaxed from parallel spins. With the two compared states relaxed and with the full k-points, the best other state of short period (spins opposed in all of the Co1–Co2 pairs at 3.08 Å, none of Co1–Co1 at 3.16 Å and none of Co2–Co2 at 3.32 Å) lies 59 meV per Co higher. An order that turns over less often, as with two layers up and two down, or unevenly, as with one spin in four, lies closer to parallel spins, at +48 meV per Co in the rougher runs, but isn't counted as the best other state. The list leaves out further states, from +86 up."]}}